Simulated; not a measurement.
{"formula": "MnFe", "space_group": "P4/nmm", "property": "optical response and colour of a metal", "method": {"name": "r²SCAN", "program": "dft", "known_error": "In our tests on 21 metals, its reflectance near 633 nm missed the measured one by 4 percentage points in the median, but by 19 to 28 in copper, TiN and AuAl₂, and in an earlier test by 38 in VN."}, "notes": ["The spectrum is that of independent particles, without local fields or spin–orbit coupling. The free electrons' damping isn't calculated, but taken as 0.1 eV. The transitions between bands are smeared by 0.1 eV, and their lifetimes, which would smooth peaks and dips, are left out.", "A reflectance is a flat surface's at normal incidence, and the colour is that of its mirror reflection in daylight. They and ε are means over polarisations. The film is free-standing and has that mean ε, and the sunlight is AM1.5G. The sphere is far smaller than the wavelength, and a value for a range is a mean over photon energy. The dip is the lowest clear local minimum from 390 to 750 nm, and its place is only rough.", "These are the figures of the magnetic order that is given, and can change much with that order. The plasma energy and colour can be far off if the moments are false.", "The lowest plasmon is taken as the first energy at which ε₁ rises through zero with an ε₂ under 2, or under 5 if that zero is sharp. The strongest peak of energy loss can lie far higher. Over 8 eV ε₁ often grazes zero, so the plasmon can be many eV wide, and another zero could have counted. Its energy hasn't been tested against measurement.", "The remaining notes are on the crystal's structure and ground state.", "r²SCAN puts the magnetic metals Cr, Fe and Co too low in energy beside many of their compounds, so one that has been made can seem unstable, most of all where that element is among its competing phases.", "r²SCAN can give a metal moments that are too large, or that the real one lacks, and can choose the wrong order.", "r²SCAN's large moments on Mn made several metals' volumes over 5% too large in our tests."], "values": {"unscreened_plasma_energy_of_free_electrons_eV": 2.87, "polarisation_of_plasmon_and_onset": "none, as they are those of the mean ε", "lowest_plasmon_eV": 12.15, "interband_onset_eV": null, "reflectance_percent": {"450 nm": 56, "550 nm": 58, "633 nm": 57, "650 nm": 57}, "permittivity_at_633_nm": {"ε1": -2.7, "ε2": 20}, "dip_in_reflectance": {"wavelength_nm": 600, "reflectance_percent": 55}, "interband_ε2": {"0.5 eV": 76, "0.75 eV": 88, "1 eV": 66, "1.25 eV": 40, "1.5 eV": 25, "2 eV": 20, "3 eV": 12, "5 eV": 6.6}, "plasmonic_quality_−ε1/ε2_at_633_nm": 0.13, "colour_CIELAB": {"L*": 81, "a*": -4, "b*": 1, "C*": 4}, "sunlight_absorbed_by_an_opaque_piece_percent": 36, "daylight_through_a_10_nm_film_percent": 20, "width_of_hyperbolic_range_eV": 0.0, "absorption_of_a_small_sphere_in_water_um2_per_um3": {"400 to 700 nm": 16, "700 to 1350 nm": 4.4}, "mean_interband_ε2_from_800_to_2500_nm": 60}, "structure": {"origin_choice": 2, "cell": {"a": 2.69, "c": 7.257}, "sites": [["Mn", "2c", 0.25, 0.25, 0.1312], ["Fe", "2c", 0.25, 0.25, 0.6197]], "relaxed_in": "r²SCAN", "starting_structure": "a calculated one from the Alexandria database"}, "ground_state": {"method": "r²SCAN", "program": "dft", "energy_above_hull_meV_per_atom": 82, "magnetic_order": "antiferromagnetic"}, "notes_on_the_results": {"notes": ["The free electrons' plasma energy is 2.87 eV (2.8 across c and 2.9 along c). The mean ε₁ first rises through zero at 0.36 eV, but with an ε₂ of 96 that is too damped to count as a plasmon. The lowest zero that is sharp, or has little loss, is the plasmon at 12.15 eV.", "Up to 8 eV, the mean ε₂ of the transitions between bands has a local peak of 4.4 at 7.0 eV. It is already over 1 at 0.3 eV, the lowest energy that is looked at, so no onset is given. A clear window, in which it stays under 1 just above the plasmon, is looked for only where the plasmon lies under 5 eV.", "The absorption of a small sphere of it in water has no strong, clear peak between 0.5 and 5 eV, but rises to 79 μm² per μm³ by 5 eV. The sphere's plasmon needs ε₁ near −3.5 and a small ε₂.", "From 3.36 eV to 3.41 eV, ε₁ is negative for one polarisation and positive for another. But to count as hyperbolic it has to be larger in size than ε₂ in both, and no such range is 0.05 eV wide. Within that stretch it comes nearest at 3.40 eV, where ε is 0.08 + 12i across c and −2.1 + 13i along c."]}, "run_times": {"this_property": ["r²SCAN single point with independent-particle optics (8 atoms, 900 k-points, 450-point k-mesh for the optics, 137 bands, k·p interpolation between the k-points, spin-polarised): 6.4 min on 4 vCPUs (Intel Xeon)."]}}